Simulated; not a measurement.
{"series": "elimination from an adsorbed fragment, as the face changes (reaction: SiH₂CH₃* + H* → SiH₂* + CH₄(g); crystal: Ge; cover of the other sites: H)", "what_changes": "the face", "about": "These values are gathered from the members' own records, and the series may have further members that aren't given here. A pair of members is compared in the methods that have both. The methods disagree on it if two put it in opposite orders, each by more than any stated margin, and it's otherwise too close to tell if one is within that margin. Signs are counted likewise. A percentage is null where the mean size is within the margin. Agreement between methods doesn't show that they're right.", "quantities": [{"quantity": "the barrier from the lowest earlier minimum on the surface to the saddle, in eV", "methods_and_checks": ["Plane-wave PAW DFT on slabs in the DFT code, with no zero-point terms. A learned potential proposed the structures, r²SCAN+rVV10 converged them, and any other method is a single point on those. This sort of step hasn't been checked against measurements. Where 17 of our saddles' energies from the gas were set against experiments, mostly for small molecules on silicon and metals, r²SCAN+rVV10 was off by 0.38 eV on average (70% of their mean size), and too low in 16. On the same structures the error was 0.30 eV (55%) in rev-vdW-DF2, 0.28 eV (51%) in RPBE. RPBE has no dispersion term, so can put a state that dispersion binds, as it does a large adsorbed molecule, far too high. The methods' agreement is therefore also counted without it."], "members": [{"member": "(001)-2×1, at the two atoms of one dimer (Ge–SiH₂CH₃ and Ge–H)", "note": "Its own record lists a doubt.", "r²SCAN+rVV10": 2.51, "HSE06-D3(BJ)": 2.52, "rev-vdW-DF2": 2.3, "RPBE": 2.41, "ωB97M-V": 2.78}, {"member": "(110), at two bonded surface atoms (Ge–SiH₂CH₃ and Ge–H)", "note": "Its own record lists a doubt.", "r²SCAN+rVV10": 2.55, "HSE06-D3(BJ)": 2.57, "rev-vdW-DF2": 2.34, "RPBE": 2.42}], "agreement": {"margin": 0.03, "all methods but RPBE": {"on_each_member's_sign": {"agree": 2, "disagree": 0}, "on_each_pair's_order": {"agree": 1, "disagree": 0}}, "all methods": {"on_each_member's_sign": {"agree": 2, "disagree": 0}, "on_each_pair's_order": {"agree": 0, "disagree": 0, "too_close_to_tell": 1}}, "HSE06-D3(BJ) against r²SCAN+rVV10": {"on_each_member's_sign": {"agree": 2, "disagree": 0}, "on_each_pair's_order": {"agree": 1, "disagree": 0}, "mean_difference": 0.015, "mean_absolute_difference_as_percent_of_the_mean_size": 0.6, "mean_absolute_difference_in_changes_between_members_as_percent_of_their_mean_size": 25.0}, "rev-vdW-DF2 against r²SCAN+rVV10": {"on_each_member's_sign": {"agree": 2, "disagree": 0}, "on_each_pair's_order": {"agree": 1, "disagree": 0}, "mean_difference": -0.21, "mean_absolute_difference_as_percent_of_the_mean_size": 8.3, "mean_absolute_difference_in_changes_between_members_as_percent_of_their_mean_size": 0.0}, "RPBE against r²SCAN+rVV10": {"on_each_member's_sign": {"agree": 2, "disagree": 0}, "on_each_pair's_order": {"agree": 0, "disagree": 0, "too_close_to_tell": 1}, "mean_difference": -0.115, "mean_absolute_difference_as_percent_of_the_mean_size": 4.5, "mean_absolute_difference_in_changes_between_members_as_percent_of_their_mean_size": 75.0}}}, {"quantity": "the largest rise on the whole way from the reactants to the products, any desorption included, in eV", "methods_and_checks": ["Plane-wave PAW DFT on slabs in the DFT code, with no zero-point terms. A learned potential proposed the structures, r²SCAN+rVV10 converged them, and any other method is a single point on those. This sort of step hasn't been checked against measurements. Where 17 of our saddles' energies from the gas were set against experiments, mostly for small molecules on silicon and metals, r²SCAN+rVV10 was off by 0.38 eV on average (70% of their mean size), and too low in 16. On the same structures the error was 0.30 eV (55%) in rev-vdW-DF2, 0.28 eV (51%) in RPBE. RPBE has no dispersion term, so can put a state that dispersion binds, as it does a large adsorbed molecule, far too high. The methods' agreement is therefore also counted without it."], "members": [{"member": "(001)-2×1, at the two atoms of one dimer (Ge–SiH₂CH₃ and Ge–H)", "note": "Its own record lists a doubt.", "r²SCAN+rVV10": 2.51, "HSE06-D3(BJ)": 2.52, "rev-vdW-DF2": 2.3, "RPBE": 2.41, "ωB97M-V": 2.78}, {"member": "(110), at two bonded surface atoms (Ge–SiH₂CH₃ and Ge–H)", "note": "Its own record lists a doubt.", "r²SCAN+rVV10": 2.55, "HSE06-D3(BJ)": 2.57, "rev-vdW-DF2": 2.34, "RPBE": 2.42}], "agreement": {"margin": 0.03, "all methods but RPBE": {"on_each_member's_sign": {"agree": 2, "disagree": 0}, "on_each_pair's_order": {"agree": 1, "disagree": 0}}, "all methods": {"on_each_member's_sign": {"agree": 2, "disagree": 0}, "on_each_pair's_order": {"agree": 0, "disagree": 0, "too_close_to_tell": 1}}, "HSE06-D3(BJ) against r²SCAN+rVV10": {"on_each_member's_sign": {"agree": 2, "disagree": 0}, "on_each_pair's_order": {"agree": 1, "disagree": 0}, "mean_difference": 0.015, "mean_absolute_difference_as_percent_of_the_mean_size": 0.6, "mean_absolute_difference_in_changes_between_members_as_percent_of_their_mean_size": 25.0}, "rev-vdW-DF2 against r²SCAN+rVV10": {"on_each_member's_sign": {"agree": 2, "disagree": 0}, "on_each_pair's_order": {"agree": 1, "disagree": 0}, "mean_difference": -0.21, "mean_absolute_difference_as_percent_of_the_mean_size": 8.3, "mean_absolute_difference_in_changes_between_members_as_percent_of_their_mean_size": 0.0}, "RPBE against r²SCAN+rVV10": {"on_each_member's_sign": {"agree": 2, "disagree": 0}, "on_each_pair's_order": {"agree": 0, "disagree": 0, "too_close_to_tell": 1}, "mean_difference": -0.115, "mean_absolute_difference_as_percent_of_the_mean_size": 4.5, "mean_absolute_difference_in_changes_between_members_as_percent_of_their_mean_size": 75.0}}}, {"quantity": "the reaction energy, in eV", "methods_and_checks": ["Plane-wave PAW DFT on slabs in the DFT code, with no zero-point terms. A learned potential proposed the structures, r²SCAN+rVV10 converged them, and any other method is a single point on those. This sort of step hasn't been checked against measurements. Where 17 of our saddles' energies from the gas were set against experiments, mostly for small molecules on silicon and metals, r²SCAN+rVV10 was off by 0.38 eV on average (70% of their mean size), and too low in 16. On the same structures the error was 0.30 eV (55%) in rev-vdW-DF2, 0.28 eV (51%) in RPBE. RPBE has no dispersion term, so can put a state that dispersion binds, as it does a large adsorbed molecule, far too high. The methods' agreement is therefore also counted without it."], "members": [{"member": "(001)-2×1, at the two atoms of one dimer (Ge–SiH₂CH₃ and Ge–H)", "note": "Its own record lists a doubt.", "r²SCAN+rVV10": 0.96, "HSE06-D3(BJ)": 1.02, "rev-vdW-DF2": 0.86, "RPBE": 0.65, "ωB97M-V": 1.16}, {"member": "(110), at two bonded surface atoms (Ge–SiH₂CH₃ and Ge–H)", "note": "Its own record lists a doubt.", "r²SCAN+rVV10": 1.33, "HSE06-D3(BJ)": 1.43, "rev-vdW-DF2": 1.26, "RPBE": 0.97}], "agreement": {"margin": 0.03, "all methods but RPBE": {"on_each_member's_sign": {"agree": 2, "disagree": 0}, "on_each_pair's_order": {"agree": 1, "disagree": 0}}, "all methods": {"on_each_member's_sign": {"agree": 2, "disagree": 0}, "on_each_pair's_order": {"agree": 1, "disagree": 0}}, "HSE06-D3(BJ) against r²SCAN+rVV10": {"on_each_member's_sign": {"agree": 2, "disagree": 0}, "on_each_pair's_order": {"agree": 1, "disagree": 0}, "mean_difference": 0.08, "mean_absolute_difference_as_percent_of_the_mean_size": 7.0, "mean_absolute_difference_in_changes_between_members_as_percent_of_their_mean_size": 10.8}, "rev-vdW-DF2 against r²SCAN+rVV10": {"on_each_member's_sign": {"agree": 2, "disagree": 0}, "on_each_pair's_order": {"agree": 1, "disagree": 0}, "mean_difference": -0.085, "mean_absolute_difference_as_percent_of_the_mean_size": 7.4, "mean_absolute_difference_in_changes_between_members_as_percent_of_their_mean_size": 8.1}, "RPBE against r²SCAN+rVV10": {"on_each_member's_sign": {"agree": 2, "disagree": 0}, "on_each_pair's_order": {"agree": 1, "disagree": 0}, "mean_difference": -0.335, "mean_absolute_difference_as_percent_of_the_mean_size": 29.3, "mean_absolute_difference_in_changes_between_members_as_percent_of_their_mean_size": 13.5}}}]}